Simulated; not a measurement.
{"formula": "LaSc6Zr2", "space_group": "P-6m2", "property": "Bader charges", "method": {"name": "r²SCAN, with Bader's analysis of the density", "program": "our DFT code", "known_error": "In our tests on over 100 crystals, our DFT code's and VASP's mean charges of an element differed by 0.01 e in the median, and by about 0.3 e at most, in perchlorates, where our DFT code's match a calculation with all the electrons."}, "notes": ["Sites are numbered by element in the order of the structure's list, and are given only where an element's atoms differ by 0.05 e or more.", "A Bader charge is not an oxidation state: in a salt it's usually smaller, and in an alloy it also counts how the atoms share the space.", "Our own script averages the atoms' charges, and gives any maximum of the density on a bond between two like atoms of a non-metal or metalloid to those atoms.", "Electrons between the atoms, as in an electride, count as an atom's unless the density has a maximum there.", "The remaining notes are on the crystal's structure and ground state.", "r²SCAN can give a metal moments that are too large, or that the real one lacks, and can choose the wrong order."], "caution": "The crystal's structure or ground state is in some doubt; see the notes after the results.", "structure": {"cell": {"a": 3.311, "c": 24.565}, "sites": [["La", "1a", 0, 0, 0], ["Sc", "2g", 0, 0, 0.2317], ["Sc", "2g", 0, 0, 0.4377], ["Sc", "2h", "1/3", "2/3", 0.125], ["Zr", "2h", "1/3", "2/3", 0.336]], "relaxed_in": "r²SCAN", "starting_structure": "a calculated one from the Alexandria database"}, "values": {"mean_charges_e": {"La": -0.09, "Sc": 0.48, "Zr": -1.21}, "charges_of_unlike_sites_e": {"Sc1": 0.85, "Sc2": 0.6, "Sc3": 0.0}, "mean_basin_volumes_Å3": {"La": 32.1, "Sc": 21.5, "Zr": 34.4}, "electrons_outside_the_atoms_per_formula_unit": 0.41}, "ground_state": {"method": "r²SCAN", "program": "our DFT code", "energy_above_hull_meV_per_atom": 87, "magnetic_order": "ferromagnetic", "kind_of_order_is_decided_in_this_method": false}, "notes_on_the_results": {"notes": ["The density has maxima away from the nuclei, whose 0.41 electrons per formula unit belong to no atom.", "The remaining notes are on the crystal's structure and ground state.", "The magnetic order is undecided, since the lowest states are too close to rank with confidence."]}, "run_times": {"this_property": ["Our DFT code, r²SCAN single point with Bader charges (9 atoms, 450 k-points, spin-polarised): 2.0 min on 4 vCPUs (Intel Xeon)."]}}